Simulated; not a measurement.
{"formula": "CsCuF4", "space_group": "I4/mcm", "property": "lattice thermal conductivity", "of": {"temperature_K": 300}, "method": {"name": "harmonic phonons by finite displacements in r²SCAN", "program": "Our DFT code for the forces and phonopy 4.13 for the interpolation, with our own scripts for the force constants and sums", "known_error": "In our tests of r²SCAN, 11 of 136 crystals with a measured structure had an imaginary mode, and in 7 crystals whose lowest mode was at 20i to 73i cm⁻¹, VASP's lay within 9 cm⁻¹ of it."}, "notes": ["The remaining notes are on the crystal's structure and ground state.", "A real form can lie above another if it is made at high pressure or temperature. DFT can also misrank two forms, as r²SCAN puts rutile above anatase, and hcp Co above bcc.", "In our tests on oxides and fluorides of Cu or Ag that is beyond divalent, the gap in r²SCAN was typically 45 to 65% narrower than HSE06's, which may itself be too wide."], "caution": "Some of these results are doubtful; see the notes after them.", "structure": {"cell": {"a": 6.203, "c": 12.261}, "sites": [["Cs", "4a", 0, 0, 0.25], ["Cu", "4d", 0, 0.5, 0], ["F", "16l", 0.1415, 0.6415, 0.1005]], "relaxed_in": "r²SCAN", "starting_structure": "a calculated one from the Materials Project"}, "values": {"conductivity_W_per_m_K": null}, "ground_state": {"method": "r²SCAN", "program": "our DFT code", "energy_above_hull_meV_per_atom": 62, "magnetic_order": "none"}, "notes_on_the_results": {"notes": ["No conductivity was calculated, since the Boltzmann equation needs every phonon to be real.", "There are imaginary modes at 4 of the 4 wavevectors that were calculated. The lowest calculated mode is 50i cm⁻¹ at Γ. It has 95% of its kinetic energy on F. F moves furthest. So the crystal would distort at 0 K, unless zero-point motion prevents it. Heat can make such a structure stable, which harmonic phonons can't show.", "The remaining notes are on the crystal's structure and ground state.", "The crystal lies 62 meV per atom above another structure of this formula, one from our own calculations in space group P4/mmm."]}, "run_times": {"this_property": ["Our DFT code, r²SCAN single point (12 atoms, 128 k-points): 16 s on 4 vCPUs (AMD EPYC).", "Our DFT code, r²SCAN single point, 27 runs: from 9 s (12 atoms, 128 k-points) to 25 s (24 atoms, 64 k-points) on 16 vCPUs (AMD EPYC), summing to 7.5 min.", "Our DFT code, r²SCAN DFPT permittivity and Born charges with their ground state (12 atoms, 75 k-points, further k-points of its own for the field's response): 11 s on 16 vCPUs (AMD EPYC).", "phonopy, phonon spectrum and thermal properties from given force constants (12 atoms): 4 s on 4 vCPUs (Intel Xeon).", "phonopy, phonon density of states from given force constants (12 atoms): 3 s on 4 vCPUs (Intel Xeon).", "Together these used 2.1 vCPU-hours."]}}